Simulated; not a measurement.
{"formula": "ZnTa2O6", "space_group": "Pbcn", "property": "doping limits", "method": {"name": "r²SCAN supercells of the charged native defects, at one k-point, corrected for their size, and set against HSE06's band edges", "program": "VASP 6.6.1, with our DFT code for the band edges and the permittivity, and pydefect 0.10.1 for the correction", "known_error": "Where two crystals' limits differed by 0.75 eV or more, the one with the lower value had reached the higher measured carrier density in 26 of 26 p-type pairs, mostly against three oxides, and 36 of 47 n-type ones, and in wide gaps the limits can be too hopeful by 0.7 eV or more."}, "notes": ["The limits are from vacancies of Zn, Ta and O; interstitial Zn, Ta and O; the antisites O on Zn, O on Ta, Zn on O, Ta on O, Ta on Zn and Zn on Ta. Net charges are in brackets, with any spin. With its electrons paired, each is taken at its usual charges, or, if it has none, at growing charges of both signs, up to one that is too great for it, and beyond 4 only as far as its ions' full charges lead. Unpaired electrons are tried where one of those states has a level for them. A listed state needn't be the defect's stable one anywhere in the gap, and at a high charge may include carriers that the host traps beside it. The supercell has 144 atoms, and its images lie 10.1 Å apart. There, at one mean-value k-point, away from Γ, VASP relaxed 111 defect structures with PBEsol, and then, with r²SCAN, each defect's best at each charge that it held. A relaxation stops, often at its first step in the second functional, once it is predicted to gain under 4 meV more in the first or 8 meV in the second, and that gain is counted. One that runs out of steps may have up to 50 meV left. The size correction (after Kumagai and Oba) uses a static permittivity of 27 to 52 by axis.", "A limit is the Fermi level at which the first of these native defects costs nothing, and says nothing of whether a dopant dissolves or is shallow.", "The remaining notes are on the crystal's structure and ground state.", "In a wide-gap oxide of Ti, V, Nb, Ta, Mo or W, the gap in r²SCAN is typically 0 to 15% below the measured edge of absorption, by our tests."], "values": {"host_band_gap_eV": 4.65, "p_type_limit_above_valence_band_eV": 2.21, "n_type_limit_below_conduction_band_eV": 0.68, "growth_for_these_limits": "the best for each doping"}, "structure": {"cell": {"a": 4.707, "b": 17.119, "c": 5.059}, "sites": [["Zn", "4c", 0, 0.1022, 0.25], ["Ta", "4c", 0, 0.444, 0.25], ["Ta", "4c", 0, 0.7802, 0.25], ["O", "8d", 0.2187, 0.4646, 0.5719], ["O", "8d", 0.2299, 0.1286, 0.5987], ["O", "8d", 0.239, 0.2106, 0.0738]], "relaxed_in": "r²SCAN", "starting_structure": "a measured one from the Crystallography Open Database"}, "ground_state": {"method": "r²SCAN", "program": "our DFT code", "energy_above_hull_meV_per_atom": 0, "magnetic_order": "none"}, "notes_on_the_results": {"notes": ["Aligned by the mean electrostatic potential, HSE06's valence-band top lies 0.80 eV below r²SCAN's, and its conduction-band bottom 0.35 eV above r²SCAN's, whose gap is 3.50 eV with the supercell's settings. These values leave out spin–orbit coupling, which narrows the ground state's gap by 0.09 eV. HSE06 can make a gap this wide too narrow, and both limits too hopeful. In our tests the limits were up to 0.7 eV too hopeful in main-group oxides and nitrides, and the gaps fell shortest in salts, while those of titanates and a tantalate were about right. The chemical potentials are bounded by the crystal's competing phases, calculated in our DFT code with r²SCAN at 0 K, and by O₂ at 1000 K and 1 bar, with free energies from CODATA and the NIST-JANAF tables. Any lower form of its own formula is ignored.", "p-type limit: 2.21 eV, counted from the valence-band top into the gap. With the Fermi level there, Ta on Zn (3+) costs nothing. This is in the growth that favours p-type doping most, with chemical potentials, counted from the elements at 0 K, of −2.18 eV for Zn, −8.18 eV for Ta and −1.10 eV for O, in equilibrium with O₂ gas at 1000 K and 1 bar and solid Zn₃Ta₂O₈ from the Materials Project.", "In that growth, with the Fermi level at the valence-band top, the formation energies, in the order in which the donors would pin it, are −6.62 eV for Ta on Zn (3+), −3.42 eV for interstitial Zn (2+), −8.33 eV for interstitial Ta (5+), −2.79 eV for the O vacancy (2+), −5.40 eV for Zn on O (4+), −9.39 eV for Ta on O (7+), −2.35 eV for Ta on Zn (2+, spin 1/2), −4.66 eV for interstitial Ta (4+, spin 1/2), −6.39 eV for Ta on O (6+, spin 1/2), −2.12 eV for Zn on O (3+, spin 1/2), −3.49 eV for Ta on O (5+), −0.13 eV for Ta on O (4+, spin 1/2), 0.15 eV for Zn on O (2+), 3.19 eV for Ta on O (3+), 2.83 eV for O on Zn (2+), 3.68 eV for O on Zn (+, spin 1/2), 7.38 eV for Ta on O (2+, spin 1/2), 10.15 eV for O on Ta (+, spin 1) and 11.02 eV for Ta on O (+). Ta on Zn (3+) has 6 O at 1.90 to 2.14 Å, where Zn had 6 O at 1.97 to 2.35 Å.", "n-type limit: 0.68 eV, counted from the conduction-band bottom into the gap. With the Fermi level there, Zn on Ta (3−) costs nothing. This is in the growth that favours n-type doping most, with chemical potentials, counted from the elements at 0 K, of 0.00 eV for Zn, −2.04 eV for Ta and −3.51 eV for O, in equilibrium with elemental Zn and solid Ta₂O₅ (structure by analogy). The limit depends on how stable solid Ta₂O₅ really is, for which only a predicted structure was used.", "In that growth, with the Fermi level at the conduction-band bottom, the formation energies, in the order in which the acceptors would pin it, are −2.03 eV for Zn on Ta (3−), −0.88 eV for the Zn vacancy (2−), −1.29 eV for the Ta vacancy (5−), 0.28 eV for O on Zn (4−), 2.30 eV for the Ta vacancy (4−, spin 1/2), 3.59 eV for O on Ta (5−), 1.63 eV for Zn on Ta (2−, spin 1/2), 1.80 eV for interstitial O (2−), 2.83 eV for O on Zn (3−, spin 1/2), 5.91 eV for O on Ta (4−, spin 1/2), 4.30 eV for O on Zn (2−), 5.17 eV for Ta on O (2−, spin 1/2), 9.04 eV for O on Ta (3−), 3.95 eV for interstitial O (−, spin 1/2), 5.59 eV for Ta on O (−), 11.26 eV for O on Ta (2−, spin 1/2), 6.85 eV for O on Zn (−, spin 1/2) and 14.90 eV for O on Ta (−). Zn on Ta (3−) has 6 O at 2.04 to 2.13 Å, where Ta had 6 O at 1.93 to 2.05 Å.", "O on Zn (4+), O on Zn (3+), O on Ta (3+) and O on Ta (2+) are left out, since each doesn't hold that charge here, and takes electrons from the valence band or from distant atoms. Interstitial Zn (+), O on Ta (7−), O on Ta (6−), Zn on O (2−), Zn on O (−) and Ta on O (3−) are left out, since each doesn't hold that charge here, and gives electrons to the conduction band or to distant atoms. Whether a defect holds a charge was tested only in PBEsol or r²SCAN, so a state that is left out might be held with the Fermi level between r²SCAN's band edge and HSE06's. One of the runs for O on Ta (7−) gave no usable energy, so a cheaper form may have been missed. A hole or an electron in a wide orbital that is made of a band's own states is taken to move with that band's edge from r²SCAN to HSE06. The formation energies above include that change, which is 0.80 eV for O on Ta (+, spin 1)."]}, "run_times": {"this_property": ["Our DFT code, r²SCAN single point (36 atoms, 24 k-points): 17 s on 4 vCPUs (AMD EPYC).", "Our DFT code, HSE06 single point with band energies (36 atoms, 18 k-points, bands at 5 k-points): 3.6 min on 16 vCPUs (AMD EPYC).", "Our DFT code, r²SCAN single point with band energies (36 atoms, 50 k-points, bands at 4 k-points): 11 s on 16 vCPUs (AMD EPYC).", "Our DFT code, r²SCAN DFPT Γ-point phonons, permittivity and Born charges with their ground state (36 atoms, 24 k-points, further k-points of its own for the field's response): 2.3 min on 16 vCPUs (AMD EPYC).", "pydefect, finite-size charge corrections, 150 runs: 2 to 5 s each on 4 vCPUs, summing to 7.7 min.", "Its runs, timed or not, include those on the perfect crystal, and any on an element, but not those behind its hull of competing phases."]}}